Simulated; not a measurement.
{"formula": "GeN2", "space_group": "Pa-3", "property": "point defect", "of": {"defect": "S on N's site"}, "method": {"name": "HSE06 supercell at one k-point, with the atoms held where r²SCAN left them after a search in PBEsol, and corrected for its size", "program": "VASP 6.6.1, with our DFT code for the band gap and the permittivities, and pydefect 0.10.1 for the correction"}, "notes": ["Charges from +1 to −1 were calculated, in a supercell of 108 atoms whose images lie 10.5 Å apart. There, at one mean-value k-point, away from Γ, VASP relaxed ten defect structures with PBEsol, and then, with r²SCAN, the best at each charge that the defect held. A relaxation stops, often at its first step in the second functional, once it is predicted to gain under 4 meV more in the first or 8 meV in the second, and that gain is counted. One that runs out of steps may have up to 50 meV left. The size correction (after Kumagai and Oba) uses a static permittivity of 14.8.", "Only the nearest neighbours are listed, so longer bonds may be left out.", "The remaining notes are on the crystal's structure and ground state.", "The gap in r²SCAN is typically 20 to 30% too narrow, by our tests."], "caution": "Some of these results are doubtful; see the notes after them.", "values": {"host_band_gap_eV": 3.86, "stable_charges": null, "transition_levels": [{"charges": "+1/-1", "above_valence_band_eV": null, "below_conduction_band_eV": null}]}, "structure": {"cell": {"a": 4.678}, "sites": [["Ge", "4a", 0, 0, 0], ["N", "8c", 0.4103, 0.4103, 0.4103]], "relaxed_in": "r²SCAN", "starting_structure": "a calculated one from the Open Quantum Materials Database"}, "ground_state": {"method": "r²SCAN", "program": "our DFT code", "energy_above_hull_meV_per_atom": 325, "magnetic_order": "none"}, "notes_on_the_results": {"notes": ["VASP then ran HSE06 on three of the defect's structures and on the perfect cell, with the atoms held. Those are the states that were stable in r²SCAN or might become so, and the hybrid hasn't tested any other charge. The valence-band top is the perfect cell's highest level, moved by r²SCAN's step from its k-point to the true top, and the gap of 3.9 eV is HSE06's by our DFT code.", "The study in r²SCAN has these doubts. At a charge of −1, but for the move of the conduction-band bottom to HSE06's, electrons are bound hardly more deeply than in the perfect crystal, if at all, and may lie on the host. So that charge isn't counted. Whether a charge more negative than +1 is stable isn't known, since that turns on an energy that this method can't give. The hybrid ran only on its structures, so a level beside a charge of −1 isn't settled here either.", "As the Fermi level rises through the gap, the defect's charge seems to go from +1 to −1. (+1/−1) isn't settled, and came out 2.86 eV above the valence-band top and 0.99 eV below the conduction-band bottom. It takes more than one electron at once (negative U), and there the charge 0 lies 0.29 eV higher.", "Counting from the valence-band top, the study from r²SCAN's energies, in the same gap, has (+1/−1) at 2.87 eV. Not all of that study's levels are settled.", "At a charge of +1, it has 1 N at 1.61 Å, where N had 1 N at 1.45 Å. At a charge of −1, it has 3 Ge at 2.12 Å and 1 N at 2.31 Å, where N had 1 N at 1.45 Å and 3 Ge at 2.01 Å.", "HSE06 often makes so wide a gap too narrow, by a few tenths of an eV or, in the widest, by over 2 eV, so levels may lie further from one edge or both than is given, and one just inside the true gap may be missed."], "on_the_method": {"known_error": "Twenty donors' levels were 0.13 eV from measured ones on average, but the eight deeper than 0.1 eV were 0.3 off and the worst 1.2."}}, "run_times": {"this_property": ["Our DFT code, r²SCAN single point (12 atoms, 5×5×5 k-mesh): 8 s on 4 vCPUs (Intel Xeon).", "Our DFT code, HSE06 single point with band energies, 2 runs (12 atoms, 5×5×5 k-mesh): 10 s (bands at 1 k-point) and 20 s (bands at 2 k-points) on 16 vCPUs (Intel Xeon).", "Our DFT code, r²SCAN single point with band energies (12 atoms, 250 k-points, bands at 4 k-points): 6 s on 4 vCPUs (Intel Xeon 6975P-C).", "Our DFT code, r²SCAN DFPT Γ-point phonons, permittivity and Born charges with their ground state (12 atoms, 5×5×5 k-mesh, further k-points of its own for the field's response): 16 s on 16 vCPUs (AMD EPYC).", "pydefect, finite-size charge corrections, 11 runs: 2 to 3 s each on 4 vCPUs, summing to 26 s.", "Its runs, timed or not, include those on the perfect crystal, and the semilocal search for the defect's structures."]}}